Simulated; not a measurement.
{"title": "Diffusion of Cd through ordered TiTaN₂, by N vacancies", "series": ["Cd in conducting nitrides, on a non-metal's site", "Guests in ordered TiTaN₂, on the N site"], "method": "Plane-wave PAW DFT in our DFT code, in a neutral periodic cell of the ideal crystal, of fixed size, at 0 K, with no zero-point energy or spin–orbit coupling. The learned potential PET-OMat-S 1.0 proposed starting structures, and gives none of the values. r²SCAN relaxed them with quicker settings: a 2×2×2 k-mesh, a smearing of 0.2 eV, coarser grids, larger cores for a host's late metals, and plane waves that fade out around 390 eV. r²SCAN's energies are single points at those structures, on a 6×6×6 mesh (interpolated from a coarser one) with that cutoff at 510 eV and a search for lower electronic and magnetic states, and are extrapolated from a smearing of 0.1 eV to none. PBEsol, RPBE and optB86b-vdW gave single points on the coarse mesh, with spin only where r²SCAN has moments and with those structures stretched to each one's own lattice, and take r²SCAN's correction for the mesh. Tantalum has 13 valence electrons.", "search": "The potential found 26 forms and tried 88 paths between them. r²SCAN then made 20 relaxations, screened the saddles that could matter by single points, and made 19 climbing-image elastic bands, from bent starts. No saddle's vibrations were calculated. The search allows one vacancy, within 5.5 Å of the guest, and at most one host atom on a wrong site, so it leaves out clusters of vacancies. This is diffusion through the perfect lattice, while in a real film grain boundaries are often much faster.", "definitions": "The migration barrier is the highest saddle of the lowest path found on which the guest can travel without end, over the defect's lowest form. The pair has to travel as a whole, so the vacancy must also get round the guest, or leave it and come back. A binding energy is positive where the two attract. The activation energies are the highest saddle over the lone guest on its site, with and without the cost of making the vacancy, and hold at low temperature while few guests are paired. But where a vacancy costs less than the binding energy, most guests on these sites are paired in equilibrium, so the one with equilibrium vacancies counts from the pair, and equals the migration barrier. Clusters aren't allowed for. A guest that prefers another sort of site has to pay that difference too. A removed host atom joins its own pure element (hexagonal close-packed Ti; body-centred cubic Ta; N₂ gas), so energies for different sites aren't for one equilibrium. A relaxation volume is by how much the defect would swell the crystal at a fixed shape (which the bulk modulus also assumes), and directions are on the conventional cell's three axes.", "known_errors": "Against measurements, the main method's activation energies with equilibrium vacancies, taken at a pure element's chemical potential or midway between the two and not at these records' narrower limits, were 51% off on average (2.25 eV, and at worst 101% too high, for Mo in MoSi₂) for 10 cases in TiC, ZrC, NbC, NiAl, MoSi₂, TiSi₂, CoSi₂ and TiN, and 9 were too high. That misses our mark for the values. The other functionals erred alike. The cell's size and the search's limits explain a part. The rest, which wasn't tested, is probably that real samples are off stoichiometry, and diffuse by clusters of defects or along boundaries. So diffusion in a real film may be many decades faster. The barrier wasn't checked apart from the other terms. In tests, a final mesh 1.6 times as dense moved 9 barriers by 0.01 eV on average (0.4% of their size, and 0.03 eV at most), and 21 vacancies' formation energies by 0.03 eV on average (1.4% of their size, and 0.13 eV at most). Cells of twice the size moved 14 barriers by 0.09 eV on average (3.0% of their size, and 0.39 eV at most), and 12 vacancies' formation energies by 0.07 eV on average (2.3% of their size, and 0.29 eV at most). VASP in our DFT code's place moved 7 barriers by 0.01 eV on average (0.3% of their size, and 0.02 eV at most), and 4 vacancies' formation energies by 0.01 eV on average (0.3% of their size, and 0.02 eV at most). The search can miss a lower path or form. Of 53 routes that a test searched again, twice as hard and with other potentials, 4 ended with a saddle or a resting form over 0.1 eV lower, and 2 with one that much higher, by up to 23% of the barrier. Binding energies are less sure in proportion. The denser mesh moved 7 of them by 0.03 eV on average (9% of their size, and 0.06 eV at most), and the larger cells moved 10 by 0.04 eV (10%, and 0.14 eV at most).", "host": {"name": "ordered TiTaN₂", "structure": "rock salt with its two metals in the γ-LiFeO₂ order, as a model of the random alloy", "space_group": "I4_1/amd (141)", "r²SCAN lattice constants, Å": [4.319, 4.319, 8.647], "r²SCAN bulk modulus, GPa": 322, "supercell": "128 sites, at least 12.22 Å from their images", "formation energy, eV per atom": {"r²SCAN": -1.5, "PBEsol": -1.53, "RPBE": -1.12, "optB86b-vdW": -1.53}, "r²SCAN mean Bader charges, e": {"Ti": 1.74, "Ta": 2.06, "N": -1.9}}, "values": {"migration barrier, eV": {"r²SCAN": 2.45, "PBEsol": 2.69, "RPBE": 2.3, "optB86b-vdW": 2.64}, "vacancy's formation energy, eV": {"against pure N": {"r²SCAN": 1.84, "PBEsol": 2.62, "RPBE": 1.51, "optB86b-vdW": 2.46}}, "activation energy with equilibrium vacancies, eV": {"against pure N": {"r²SCAN": 3.94, "PBEsol": 4.35, "RPBE": 3.2, "optB86b-vdW": 4.3}}, "binding energy of the lowest pair, eV": {"r²SCAN": 0.36, "PBEsol": 0.96, "RPBE": 0.61, "optB86b-vdW": 0.8}, "activation energy at a fixed concentration of vacancies, eV": {"r²SCAN": 2.1, "PBEsol": 1.73, "RPBE": 1.7, "optB86b-vdW": 1.85}, "r²SCAN binding energy of a pair 5.29 Å apart, partly with the quicker settings, eV": -0.08, "the path's highest hop that moves the guest": {"in which": "the guest moves 2.16 Å", "its top over the lowest pair, eV": {"r²SCAN": 1.57, "PBEsol": 1.71, "RPBE": 1.5, "optB86b-vdW": 1.73}}, "directions": "That barrier is for travel along [0 1 0] or any equivalent. A vacancy that goes further than 5.5 Å from the guest wasn't tried, and might open more directions at that barrier.", "migration barrier in all three dimensions (an upper bound), eV": {"r²SCAN": 2.53, "PBEsol": 2.75, "RPBE": 2.37, "optB86b-vdW": 2.71}, "agreement": "r²SCAN, PBEsol, RPBE and optB86b-vdW put the migration barrier from 2.30 to 2.69 eV, a spread of 16% of r²SCAN's value."}, "rates": {"about": "Each is log₁₀ of a rate in s⁻¹, as ν exp(−E/kT) with that functional's energy. ν is 16 THz, the frequency in a sine-shaped well of the limiting hop's r²SCAN height, length and mass. That leaves out the entropy and the number of equivalent hops, which can add two or more decades, and an error of 0.1 eV is 0.75 decades at 400 °C.", "one pair's passages over the highest saddle": {"100 °C": {"r²SCAN": -20.0, "PBEsol": -23.1, "RPBE": -17.9, "optB86b-vdW": -22.5}, "400 °C": {"r²SCAN": -5.2, "PBEsol": -6.9, "RPBE": -4.0, "optB86b-vdW": -6.6}, "800 °C": {"r²SCAN": 1.7, "PBEsol": 0.6, "RPBE": 2.4, "optB86b-vdW": 0.8}}}, "the lowest form, in r²SCAN": {"form": "The guest is on a site of N, 0.22 Å from its centre. Empty site: N (4.2 Å from the guest).", "guest's nearest atoms' distances, Å": {"Ti": [2.38, 2.45, 2.49], "Ta": [2.49, 2.55, 2.57], "N": [2.79, 2.85, 2.89, 2.96, 3.02, 3.06]}, "guest's Bader charge, e": -0.58, "guest's Bader volume, Å³": 16.6, "guest's moment, μB": 0.0, "relaxation volume, Å³": 14.4, "atoms around the guest (x y z from it, Å)": "Ti -0.26 0.10 2.36; Ti -0.14 -2.43 -0.34; Ti -0.12 2.47 -0.29; Ta 2.48 0.05 -0.25; Ta -2.52 0.06 -0.32; Ta -0.09 0.07 -2.57; N -0.11 -2.05 1.89; N 2.04 0.04 2.00; N -0.10 2.17 1.91; N 2.06 -2.10 -0.21; N 2.07 2.19 -0.21; N -2.33 0.04 1.97; N -2.30 -2.10 -0.18; N -0.14 -2.10 -2.36; N 2.09 0.04 -2.38; N -2.30 2.19 -0.18; N -0.14 2.20 -2.33; N -2.27 0.04 -2.41"}, "the highest saddle, in r²SCAN": {"on a hop in which": "an atom of N moves 1.76 Å", "guest's nearest atoms' distances, Å": {"N": [2.27, 2.84], "Ti": [2.39, 2.46, 2.59], "Ta": [2.48, 2.6, 2.78]}, "guest's Bader charge, e": -0.67, "guest's Bader volume, Å³": 17.2, "guest's moment, μB": 0.0, "relaxation volume, Å³": 21.2, "atoms around the guest (x y z from it, Å)": "N -0.41 -1.01 2.00; Ti 0.57 0.62 2.24; Ti 0.19 -2.34 -0.76; Ta -2.35 0.34 -0.73; Ti 0.26 2.52 -0.55; Ta 2.54 0.13 -0.57; Ta 0.21 0.23 -2.76; N -2.02 -1.92 -0.59; N 2.49 0.24 1.71; N 0.24 2.53 1.70; N 2.35 -2.00 -0.58; N -1.99 2.40 -0.56; Ta 2.08 -1.94 1.60; Ta -2.01 -2.05 1.55; N 2.36 2.30 -0.54; N 0.18 -1.95 -2.72; Ta -1.97 2.22 1.64; N -1.96 0.17 -2.78"}, "path": {"about": "Energies here are r²SCAN's with the quicker settings, over form A, which is the lowest with the final ones. These hops can be repeated without end, and each round advances the guest by 2.16 Å along [0 1 0] on average.", "forms": {"A": {"energy, eV": 0.0, "form": "The guest is on a site of N, 0.22 Å from its centre. Empty site: N (4.2 Å from the guest)."}, "B": {"energy, eV": 0.08, "form": "The guest is on a site of N, 0.43 Å from its centre. Empty site: N (2.6 Å from the guest)."}, "C": {"energy, eV": 2.05, "form": "The guest lies off the sites, 0.7 Å from the nearest. Empty or shared sites: N (0.7 Å from the guest), Ti (1.6 Å from the guest), N (2.4 Å from the guest), N (2.5 Å from the guest). An atom of N (2.4 Å from the guest) lies off the sites, 1.94 Å from an atom of Ti. An atom of Ti (2.4 Å from the guest) lies off the sites, 1.94 Å from an atom of N."}, "D": {"energy, eV": 0.22, "form": "The guest is on a site of N, 0.38 Å from its centre. Empty site: N (2.7 Å from the guest)."}}, "hops": [{"from": "B", "to": "C", "in which": "an atom of N moves 1.6 Å", "top, eV": 2.3}, {"from": "C", "to": "D", "in which": "an atom of N moves 1.76 Å", "top, eV": 2.41}, {"from": "D", "to": "C", "in which": "an atom of N moves 1.76 Å", "top, eV": 2.41}, {"from": "C", "to": "B", "in which": "an atom of N moves 1.6 Å", "top, eV": 2.3}, {"from": "B", "to": "B", "in which": "the guest moves 2.16 Å", "top, eV": 1.51}]}, "run_times": ["r²SCAN relaxation of the perfect supercell, in our DFT code (128 atoms): 82 s on 16 vCPUs (AMD EPYC).", "r²SCAN single points at the full cutoff, on the fine mesh with a search for lower electronic states, and on the coarse mesh, in our DFT code, 2 runs (127 to 128 atoms): 733 to 827 s each on 32 vCPUs (AMD EPYC).", "single points in PBEsol, RPBE, optB86b-vdW, in our DFT code, 2 runs (127 to 128 atoms): 118 to 195 s each on 8 vCPUs (AMD EPYC).", "relaxations of a reference crystal or molecule in each functional, in our DFT code, 10 runs (1 to 8 atoms): 5 to 110 s each on 8 vCPUs (AMD EPYC).", "a search for forms and paths with the learned potential PET-OMat-S 1.0, which only proposes structures (127 atoms): 1,098 s on 8 vCPUs (AMD EPYC).", "a stretch of the search for the lowest path, which is many r²SCAN relaxations and elastic bands, in our DFT code (127 atoms): 764 s on one H100.", "r²SCAN single points at the full cutoff, on the fine mesh with a search for lower electronic states, and on the coarse mesh, in our DFT code, 9 runs (127 to 128 atoms): 43 to 77 s each on one H100.", "single points in PBEsol, RPBE, optB86b-vdW, in our DFT code, 2 runs (127 to 128 atoms): 11 to 49 s each on one H100.", "a search for single sites' forms with the learned potential PET-OMat-S 1.0, which only proposes structures, 2 runs (127 to 128 atoms): 70 to 426 s each on 4 vCPUs (AMD EPYC).", "r²SCAN relaxations of one site, in our DFT code, 2 runs (127 to 128 atoms): 258 to 265 s each on 8 vCPUs (AMD EPYC, AMD EPYC 9755)."]}